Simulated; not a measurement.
{"formula": "Li4GaRuO6", "space_group": "C2", "property": "refractive index and optical absorption", "method": {"name": "r²SCAN by independent particles, moved to HSE06's gap, without excitons, local fields, phonons or spin–orbit coupling", "program": "dft", "known_error": "We have no test on magnets, and in our tests on 54 other crystals with direct gaps over 1.2 eV, it missed the refractive index measured below the gap by 3% on average."}, "notes": ["In a magnet one shift for all transitions is crude, and those within an ion's own shell, which colour many such crystals, are missing. Its magnetic order, with its orbitals, has less symmetry than the given structure, and so adds to any difference between polarisations. Domains, or warmth, would average that part out.", "The onsets share the error of HSE06's gap. In our one test on a magnet of a 4d or 5d metal HSE06's gap was about 2 eV wider than the measured one, and in 44 magnetic insulators of 3d metals it missed by 0.7 eV on average.", "The remaining notes are on the crystal's structure and ground state.", "r²SCAN can choose the wrong magnetic order, or give one to a crystal that really has none."], "caution": "The crystal's structure or ground state is in some doubt; see the notes after the results.", "values": {"refractive_index_at_long_wavelengths": 2.18, "electronic_permittivity": 4.75, "refractive_index_at_589_nm": 2.31, "refractive_index_at_589_nm_by_polarisation": {"perpendicular to the ab plane": 2.18, "at 20° from b": 2.33, "at 20° from a": 2.42}, "birefringence_at_long_wavelengths": 0.165, "birefringence_at_589_nm": 0.237, "abbe_number": 9.0, "onset_of_direct_absorption_at_1_per_μm_eV": 2.89, "onset_above_band_gap_eV": 0.09, "onset_of_direct_absorption_at_10_per_μm_eV": 3.07, "direct_absorption_at_589_nm_per_μm": 0, "efficiency_of_an_ideal_solar_cell_0.5_μm_thick_by_direct_absorption_percent": 5.7}, "structure": {"cell": {"a": 5.069, "b": 8.759, "c": 5.072, "beta": 109.74}, "sites": [["Li", "2a", 0, 0, 0], ["Li", "2a", 0, 0.3201, 0], ["Li", "2a", 0, 0.6577, 0], ["Li", "2b", 0, 0.1596, 0.5], ["Ga", "2b", 0, 0.8262, 0.5], ["Ru", "2b", 0, 0.4922, 0.5], ["O", "4c", 0.2241, 0.6579, 0.7328], ["O", "4c", 0.2428, 0.4842, 0.2717], ["O", "4c", 0.2494, 0.8376, 0.2699]], "relaxed_in": "r²SCAN", "starting_structure": "a calculated one from the Open Quantum Materials Database"}, "ground_state": {"method": "r²SCAN", "program": "dft", "energy_above_hull_meV_per_atom": 12, "magnetic_order": "antiferromagnetic"}, "notes_on_the_results": {"notes": ["Every transition is moved up by 1.34 eV, which makes the least direct gap 2.88 eV, as in HSE06. The band gap in HSE06 is 2.80 eV, and without phonons nothing is absorbed between the two.", "The transition across r²SCAN's least direct gap is weak: its Kane energy 2|p|²/m is 0.04 eV, as a mean over polarisations. No transition at that point up to 3.0 eV higher has a mean Kane energy of 1 eV.", "The polarisations' onsets lie close together: their spread, from where one reaches 1 per μm to where all do, is 0.03 eV.", "Up to 10 eV, the mean ε₂, smoothed by 0.1 eV, has peaks of 3.2 at 3.3 eV, 4.4 at 4.3 eV and 6.0 at 7.6 eV.", "Sunlight (AM1.5G) offers 3.1 mA/cm² above the band gap of 2.80 eV, of which a film 500 nm thick on a mirror, with no reflection at its front, absorbs 2.5 by direct transitions. With only the radiative loss of a perfect absorber with that gap, a film's efficiency would be 5.7%.", "The remaining notes are on the crystal's structure and ground state.", "A non-collinear magnetic order, of which none was calculated, is likely to be lower.", "Without a U, the gap in r²SCAN of a compound with moments on an open d shell can be several times too narrow.", "The ground state leaves out spin–orbit coupling, which is strong on Ru, and can change or remove the moments, and with them the order and any gap."]}, "run_times": {"this_property": ["HSE06 single point with band energies (24 atoms, 32 k-points, bands at 5 k-points, spin-polarised): 46 s on 16 vCPUs (Intel Xeon).", "r²SCAN single point with independent-particle optics (24 atoms, 180 k-points, 90-point k-mesh for the optics, 142 bands, k·p interpolation between the k-points, spin-polarised): 2.0 min on 16 vCPUs (Intel Xeon).", "r²SCAN single point with independent-particle optics (24 atoms, 180 k-points, 1 k-point for the optics, 41 empty bands, spin-polarised): 78 s on 16 vCPUs (Intel Xeon).", "Together these used 65 vCPU-minutes."]}}